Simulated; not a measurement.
{"formula": "TmPtSb", "space_group": "F-43m", "property": "point defect", "of": {"defect": "Te on Sb's site"}, "method": {"name": "HSE06 supercell at one k-point, with the atoms held where r²SCAN left them after a search in PBEsol, and corrected for its size", "program": "VASP 6.6.1, with our DFT code for the band gap and the permittivities, and pydefect 0.10.1 for the correction"}, "notes": ["Only the nearest neighbours are listed, so longer bonds may be left out.", "A shallow level's depth isn't the hybrid's own, since the model takes its mass and permittivity from the study in r²SCAN.", "The remaining notes are on the crystal's structure and ground state.", "Tm is calculated as trivalent, with its 4f electrons held in the core, so their moment and levels are left out. Its PAW file is pslibrary's, regenerated with an added f projector that was set by agreement with VASP.", "Tm's empty 4f level may really lie below the conduction band, and narrow the gap.", "The ground state's band edges weren't searched for again with spin–orbit coupling, so its gap with that may be too wide. The ground state's two gaps alone don't show whether spin–orbit coupling has inverted the bands.", "With spin–orbit coupling a gap in r²SCAN is usually too narrow, unless the bands are inverted, so it needn't be nearer the real one than the gap without.", "The ground state's values with spin–orbit coupling are our DFT code's without it, plus the changes that VASP finds in r²SCAN, since our DFT code can't add it with our PAW files that hold 4f electrons in the core."], "caution": "Some of these results are doubtful; see the notes after them.", "structure": {"cell": {"a": 6.511}, "sites": [["Tm", "4a", 0, 0, 0], ["Pt", "4c", 0.25, 0.25, 0.25], ["Sb", "4b", 0.5, 0.5, 0.5]], "relaxed_in": "r²SCAN", "starting_structure": "a calculated one from the Materials Project"}, "values": {"host_band_gap_eV": 0.61, "stable_charges": [1, 0], "transition_levels": [{"charges": "+1/0", "above_valence_band_eV": 0.61, "below_conduction_band_eV": 0.0, "kind": "shallow donor"}]}, "ground_state": {"method": "r²SCAN", "program": "our DFT code", "energy_above_hull_meV_per_atom": 0, "magnetic_order_without_4f_moments": "none"}, "notes_on_the_results": {"notes": ["Charges from +1 to −1 were calculated, in a supercell of 48 atoms whose images lie 11.3 Å apart. There, at one mean-value k-point, away from Γ, VASP relaxed ten defect structures with PBEsol, and then, with r²SCAN, the best at each charge that the defect held. A relaxation stops, often at its first step in the second functional, once it is predicted to gain under 4 meV more in the first or 8 meV in the second, and that gain is counted. One that runs out of steps may have up to 50 meV left. The size correction (after Kumagai and Oba) uses a static permittivity of 16.8, from our DFT code's perturbation theory with r²SCAN. That functional gives this crystal a direct gap of only 0.29 eV, so the permittivity is a rough one, from a coarse k-mesh that avoids the points of high symmetry.", "VASP then ran HSE06 on two of the defect's structures and on the perfect cell, with the atoms held. Those are the states that were stable in r²SCAN or might become so, and the hybrid hasn't tested any other charge. The valence-band top is the perfect cell's highest level, moved by r²SCAN's step from its k-point to the true top, and the gap of 0.6 eV is HSE06's by our DFT code. These values leave out spin–orbit coupling, which narrows the ground state's gap by 0.23 eV. The 4f electrons of Tm are held in the core, so any band edge, level or trapping that they would bring is left out.", "As the Fermi level rises through the gap, the defect's charge goes from +1 to 0. (+1/0) is shallow: no deeper state of its electron was found, and a hydrogen-like model with a calculated band mass of 0.088 free-electron masses binds it by under 0.01 eV. No negative state was found to be stable in the gap.", "Counting from the valence-band top, the study from r²SCAN's energies, in the same gap, has (+1/0) shallow, under 0.01 eV from the conduction-band bottom by a hydrogen-like model.", "At a charge of +1, it has 4 Pt at 2.86 Å and 6 Tm at 3.28 Å, where Sb had 4 Pt at 2.82 Å and 6 Tm at 3.26 Å.", "In HSE06 some of the charge is in a band at a charge of 0, so that state is left out.", "This method can miss carriers that trap themselves on low-spin Co in its oxides, so it may miss one on Pt here, and a shallow level may in truth be deep. At a charge of −1 the extra electrons spread widely from each of the search's usual starting structures that settled in PBEsol, whose conduction band lies too low. So four distorted starting structures were relaxed again at a k-point where that band lies 0.47 eV higher. None gave a settled structure with those electrons localised in the gap. A DX centre isn't ruled out.", "These further numbers aren't settled. A state at a charge of 0 isn't counted, since some of the charge is in a band. If it is counted, then by HSE06's own states, at +1 and 0, (+1/0) lies 0.09 eV inside the conduction band. The energy of so spread an electron depends on the cell. At its one k-point, the perfect crystal's lowest empty level lies 0.36 eV above the conduction-band bottom, and the electron gains up to 0.12 eV by exchange with itself.", "The remaining notes are on the crystal's structure and ground state.", "Without spin–orbit coupling, a narrow gap in r²SCAN of a compound of Sb, Te, Hg or Tl can be too wide as well as too narrow."], "on_the_method": {"known_error": "Twenty donors' levels were 0.13 eV from measured ones on average, but the eight deeper than 0.1 eV were 0.3 off and the worst 1.2."}}, "run_times": {"this_property": ["Our DFT code, r²SCAN single point (3 atoms, 5×5×5 k-mesh): 4 s on 4 vCPUs (AMD EPYC).", "Our DFT code, HSE06 single point (3 atoms, 6×6×6 k-mesh): 12 s on 16 vCPUs (AMD EPYC).", "Our DFT code, HSE06 single point with band energies (3 atoms, 6×6×6 k-mesh, bands at 2 k-points): 25 s on 16 vCPUs (AMD EPYC).", "Our DFT code, r²SCAN single point with band energies (3 atoms, 7×7×7 k-mesh, bands at 4 k-points): 5 s on 4 vCPUs (AMD EPYC).", "Our DFT code, r²SCAN DFPT permittivity and Born charges with their ground state (3 atoms, 5×5×5 k-mesh): 31 s on 4 vCPUs (AMD EPYC).", "Our DFT code, r²SCAN DFPT Γ-point phonons with their ground state (3 atoms, 5×5×5 k-mesh): 48 s on 4 vCPUs (AMD EPYC).", "pydefect, finite-size charge corrections, 10 runs: 2 to 3 s each on 4 vCPUs, summing to 23 s.", "Its runs, timed or not, include those on the perfect crystal, and the semilocal search for the defect's structures."]}}